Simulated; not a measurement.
{"formula": "C13H13ClCuN2O3", "space_group": "P-1", "property": "band gap", "method": {"name": "HSE06, without phonons or spin–orbit coupling", "program": "dft", "known_error": "In our tests on nine magnetic oxides of copper, HSE06's gap was always wider than the measured one, by 1.4 eV on average."}, "notes": ["The least direct gap is taken within one spin.", "Excitations within a partly filled d shell can absorb light far below this gap.", "Coordinates of k are in the reciprocal axes of the conventional cell.", "The remaining notes are on the crystal's structure and ground state.", "r²SCAN binds monovalent Cu in oxides too weakly against divalent Cu and the metal, by about 0.1 eV for each Cu atom in our test against measurement. So it makes Cu₂O unstable against CuO and Cu, though the real one is stable. r²SCAN binds monovalent Cu in halides too weakly against divalent Cu and the metal, by 0.3 to 0.5 eV for each Cu atom in our tests against measurement. So it makes the real CuCl, CuBr and CuI unstable, and halides with less Cu too stable.", "r²SCAN+rVV10 can choose the wrong magnetic order, or give one to a crystal that really has none."], "caution": "The crystal's structure or ground state is in some doubt; see the notes after the results.", "structure": {"cell": {"a": 7.443, "b": 9.016, "c": 11.073, "alpha": 90.14, "beta": 104.7, "gamma": 114.74}, "sites": [["N", "2i", 0.1365, 0.0405, 0.2184], ["N", "2i", 0.2308, 0.6393, 0.4925], ["H", "2i", 0.003, 0.3623, -0.0018], ["H", "2i", 0.1762, 0.4811, 0.8365], ["H", "2i", 0.1289, 0.5561, 0.3005], ["H", "2i", 0.156, 0.4093, 0.403], ["H", "2i", 0.184, 0.8257, 0.5638], ["H", "2i", 0.2538, 0.4824, 0.6269], ["H", "2i", 0.3041, 0.6835, 0.6884], ["H", "2i", 0.3243, 0.9201, 0.26], ["H", "2i", 0.3787, 0.5736, 0.3803], ["H", "2i", 0.4446, 0.4059, 0.7987], ["H", "2i", 0.4904, 0.6525, 0.6299], ["H", "2i", 0.5126, 0.0457, 0.1033], ["H", "2i", 0.4471, 0.7777, 0.0683], ["Cu", "2i", 0.0237, 0.0537, 0.6593], ["C", "2i", 0.0822, 0.1452, 0.152], ["C", "2i", 0.0844, 0.827, 0.8112], ["C", "2i", 0.1204, 0.3305, 0.9823], ["C", "2i", 0.1752, 0.2208, 0.0574], ["C", "2i", 0.1673, 0.7563, 0.4772], ["C", "2i", 0.2165, 0.3947, 0.8913], ["C", "2i", 0.2222, 0.5382, 0.3868], ["C", "2i", 0.2876, 0.0044, 0.2006], ["C", "2i", 0.3335, 0.1809, 0.0374], ["C", "2i", 0.3257, 0.6134, 0.6175], ["C", "2i", 0.3701, 0.3534, 0.8708], ["C", "2i", 0.3879, 0.0724, 0.1127], ["C", "2i", 0.4298, 0.2502, 0.9435], ["O", "2i", 0.091, 0.7859, 0.3704], ["O", "2i", 0.1432, 0.7248, 0.8559], ["O", "2i", 0.1573, 0.9177, 0.7296], ["Cl", "2i", 0.2473, 0.1646, 0.5412]], "relaxed_in": "r²SCAN+rVV10", "starting_structure": "a measured one from the Crystallography Open Database"}, "values": {"band_gap_eV": 3.2, "gap_type": "indirect, but nearly direct", "valence_top_at": "zone-boundary point k = (0.5, 0, −0.5)", "conduction_bottom_at": "Γ", "least_direct_gap_eV": 3.23, "least_direct_gap_at": "zone-boundary point k = (0.5, 0, 0)", "sizes_of_the_largest_moments_within_atomic_spheres_μB": {"Cu": 0.72}}, "ground_state": {"method": "r²SCAN+rVV10", "program": "dft", "energy_above_hull_meV_per_atom": 204, "band_gap_eV": 1.75, "magnetic_order": "ferromagnetic", "kind_of_order_is_decided_in_this_method": false}, "notes_on_the_results": {"notes": ["Both edges belong to the majority spin.", "The remaining notes are on the crystal's structure and ground state.", "Its volume ends 7% smaller than in the measured structure from which it began. The calculation leaves out thermal and zero-point expansion.", "The magnetic order is undecided, since the lowest states are too close to rank with confidence."]}, "run_times": {"this_property": ["HSE06 single point with band energies (66 atoms, 12 k-points, bands at 8 k-points, spin-polarised): 87 s on 32 vCPUs (Intel Xeon)."]}}